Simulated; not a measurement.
{"formula": "Pd2In3", "space_group": "P-3m1", "property": "relaxed structure and ground state", "method": {"name": "vdW-DF3-opt2", "program": "VASP 6.6.1", "in_general": "The crystal is relaxed with density functional theory in VASP, a plane-wave PAW code, using vdW-DF3-opt2, a nonlocal van der Waals functional, with spin. DFT starts from a learned potential's guess (PET-MAD or PET-OMat) where that lies near the starting structure, and from the starting structure too where the guess goes far. A few collinear magnetic orders are tried wherever a moment survives, and the relaxation keeps the starting symmetry unless such an order lowers it. All this is at 0 K, for perfectly ordered crystals, without zero-point energy, spin–orbit coupling or a Hubbard U. VASP gives the energies, forces and stresses, and our own optimiser moves the atoms and the cell, with the stress corrected for the finite cutoff."}, "values": {"volume_Å3_per_atom": 20.09, "density_g_per_cm3": 9.21, "formation_energy_eV_per_atom": -0.462, "band_gap_eV": 0.0, "magnetic_order": "none"}, "structure": {"cell": {"a": 4.558, "c": 5.583}, "sites": [["Pd", "2d", "1/3", "2/3", 0.1493], ["In", "1a", 0, 0, 0], ["In", "2d", "1/3", "2/3", 0.6436]], "relaxed_in": "vdW-DF3-opt2", "starting_structure": "a calculated one from the Materials Project", "before_relaxation": {"space_group": "P-3m1", "cell": {"a": 4.561, "c": 5.564}, "sites": [["Pd", "2d", "1/3", "2/3", 0.15], ["In", "1a", 0, 0, 0], ["In", "2d", "1/3", "2/3", 0.6449]]}}, "notes_on_the_results": {"notes": ["Relaxed Pd₂In₃: space group P-3m1, 5 atoms in the primitive cell, 20.09 Å³ per atom, 9.21 g/cm³", "Neighbours: Pd has 8 In (4 at 2.76, 1 at 2.82 and 3 at 2.87 Å) and 3 Pd at 3.12 Å. In1 has 6 Pd at 2.76 Å and 6 In at 3.30 Å. In2 has 5 Pd (1 at 2.76, 1 at 2.82 and 3 at 2.87 Å) and 6 In (3 at 3.08 and 3 at 3.30 Å).", "Formation energy: −0.462 eV per atom, from fcc Pd (space group Fm-3m, ferromagnetic in vdW-DF3-opt2, unlike the real metal) and tetragonal In (space group I4/mmm).", "Magnetism: no moments. No lower state came from starting with parallel spins.", "Band gap (vdW-DF3-opt2): none, so it is a metal. The density of states at the Fermi level, averaged over about 0.1 eV, is 0.30 per eV per atom."]}, "run_times": {"this_calculation": ["VASP, vdW-DF3-opt2 single point, 4 runs (5 atoms): from 30 s (4×4×4 k-mesh, spin-polarised, light settings) to 78 s (288 k-points, spin-polarised, light settings) on 16 vCPUs, summing to 3.2 min.", "The learned potential PET-OMat, finite-difference Hessian to precondition DFT's relaxation, 2 runs (5 atoms): 8 to 9 s each on 4 vCPUs (AMD EPYC).", "VASP, vdW-DF3-opt2 relaxation, 2 runs (5 atoms, 3 steps): 1.9 min (243 k-points) and 2.2 min (525 k-points) on 16 vCPUs.", "VASP, vdW-DF3-opt2 single point with band energies (5 atoms, 525 k-points, bands at 131 k-points): 97 s on 16 vCPUs (Intel Xeon).", "Together these used 2.4 vCPU-hours."]}}